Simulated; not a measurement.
{"formula": "Ni3(PO4)2", "space_group": "P2_1/c", "property": "pair of antisites", "of": {"defect": "O and P on each other's sites", "ends_as": "another defect, in which an exchanged atom lies far from the site that it was given", "charge": 0}, "method": {"name": "r²SCAN+U (U = 2.4 eV on Ni) supercell, relaxed in a fixed cell", "program": "dft", "known_error": "It wasn't checked against measurement; in our tests larger cells changed it by up to 0.52 eV, and may change it by more where the two atoms aren't neighbours or leave their sites."}, "notes": ["Two nearby atoms of unlike elements, from among O and P, were exchanged in a ferrimagnetic supercell of 104 atoms that repeats every 11.1 Å, and all atoms were relaxed in the fixed cell.", "Only the neutral defect was calculated, though in a crystal with a gap a charged one may cost less.", "An element's sites are numbered in the order in which the structure lists them.", "The remaining notes are on the crystal's structure and ground state.", "In our tests on oxides of divalent Mn or Ni, the gap in r²SCAN with a U was mostly too narrow, by up to 1.8 eV.", "r²SCAN+U can choose the wrong magnetic order, or give one to a crystal that really has none."], "caution": "Some of these results are doubtful; see the notes after them.", "structure": {"cell": {"a": 5.833, "b": 4.705, "c": 10.119, "beta": 91.07}, "sites": [["Ni", "2a", 0, 0, 0], ["Ni", "4e", 0.2575, 0.0133, 0.7261], ["P", "4e", 0.249, 0.578, 0.9052], ["O", "4e", 0.0341, 0.7345, 0.838], ["O", "4e", 0.2325, 0.2452, 0.3986], ["O", "4e", 0.2437, 0.6922, 0.0478], ["O", "4e", 0.4489, 0.7003, 0.8269]], "relaxed_in": "r²SCAN+U (U = 2.4 eV on Ni)", "starting_structure": "a measured one from the Crystallography Open Database"}, "values": {"energy_to_exchange_two_nearby_atoms_eV": 11.99}, "ground_state": {"method": "r²SCAN+U", "program": "dft", "energy_above_hull_meV_per_atom": 0, "magnetic_order": "ferrimagnetic", "kind_of_order_is_decided_in_this_method": false}, "notes_on_the_results": {"notes": ["The cheapest pair that stays exchanged is O2–P (3.67 Å), whose exchange takes 11.99 eV.", "The exchanged P ends 1.3 Å from the site that it was given, so the energy is that of what the swap turns into, and not of a plain pair of antisites. The distances that shorten by 0.4 Å or more, to under 3.6 Å, are 1 O–P from 3.32 to 1.56 Å, 1 O–P from 3.10 to 1.58 Å, 1 Ni–P from 4.73 to 3.32 Å, 1 Ni–O from 3.90 to 2.83 Å, 1 O–P from 3.67 to 2.86 Å, 1 Ni–O from 3.92 to 3.18 Å and 12 more, which may include new bonds. In all, 1 P and 2 O move by 0.8 to 1.3 Å.", "The crystal's gap in r²SCAN+U is 3.91 eV, and the swap leaves 1.0 electrons in it, about 0.6 eV above the valence band, and 3.0 electrons in it, about 1.1 eV above the valence band, and 2.0 empty states in it, about 2.8 eV above the valence band, and 2.0 empty states in it, about 3.5 eV above the valence band. Further empty levels lie down to about 0.2 eV under the conduction band.", "With a U, electrons can settle in several states. Those beside the swap weren't fully searched, and no start moved an electron between atoms, so a lower state may have been missed.", "A learned potential (PET-OMat) gave DFT its first guesses, and found no other low minimum by pushing the atoms around this pair, leaving aside any in which it goes back. Also relaxed: another O2–P (3.67 Å), 0.02 eV higher; O3–P (3.25 Å), 0.96 eV higher; another O3–P (3.25 Å), 1.09 eV higher; O1–P (1.60 Å), 2.08 eV higher; another O1–P (1.60 Å), 2.25 eV higher; O4–P (4.37 Å), 2.98 eV higher; another O4–P (4.37 Å), 3.00 eV higher; O4–P (4.52 Å), 3.16 eV higher; another O4–P (4.52 Å), 3.18 eV higher; O1–P (4.66 Å), 3.83 eV higher; another O1–P (4.66 Å), 3.93 eV higher; O3–P (3.77 Å), 4.06 eV higher; and 1 more. O4–P (1.53 Å), another O4–P (1.53 Å), O3–P (1.54 Å) and another O3–P (1.54 Å) don't count, since on relaxing one of the two atoms goes back to its own site. Further pairs were relaxed only with that potential, which puts O2–P (1.53 Å), another O2–P (1.53 Å), O4–P (3.45 Å) and 15 more higher, though it can misrank them. The relaxation kept any symmetry that the pair has, which may be all that stops its atoms from going back.", "The remaining notes are on the crystal's structure and ground state.", "The magnetic order is undecided, since the lowest states are too close to rank with confidence.", "The gap depends on the order: in r²SCAN+U and on the same k-points, another state, with opposed spins and no net moment, has a gap that is 0.06 eV wider."]}, "run_times": {"this_property": ["The learned potential PET-OMat, relaxations of a supercell with an antisite pair, 2 runs (104 atoms): 4.4 min (22 defect positions) and 6.1 min (14 defect positions) on 16 vCPUs (AMD EPYC).", "r²SCAN+U relaxation in a fixed cell, 21 runs (104 atoms, 5 k-points, spin-polarised): from 74 s (5 steps) to 4.8 min (19 steps) on 16 vCPUs (AMD EPYC), summing to 50 min.", "r²SCAN+U single point, 5 runs (spin-polarised): from 25 s (26 atoms, 64 k-points) to 2.5 min (104 atoms, 16 k-points) on 16 vCPUs (AMD EPYC), summing to 9.8 min.", "r²SCAN+U single point (26 atoms, 20 k-points, spin-polarised): 24 s on 4 vCPUs (AMD EPYC).", "Together these used 19 vCPU-hours.", "Its runs, timed or not, include those on the perfect crystal."]}}